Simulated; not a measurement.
{"formula": "CeVO4F", "space_group": "C2/m", "property": "effective masses", "method": {"name": "r²SCAN without spin–orbit coupling or phonons, as the bare bands' conductivity masses, averaged over each edge's carriers at 300 K", "program": "The DFT code and BoltzTraP2 26.3.1"}, "notes": ["A carrier's mass is the harmonic mean over directions.", "The distance to the next band is the least at one k-point, among the states within 0.1 eV of the edge.", "A density-of-states mass gives the effective density of states at 300 K, and can lie under the conductivity mass where a band isn't parabolic.", "Values are capped at 50 mₑ. A heavier mass is only rough, and the interpolation's noise can make it far too light.", "Coordinates of k are in the reciprocal axes of the conventional cell.", "The remaining notes are on the crystal's structure and ground state.", "The gap in r²SCAN is typically 20 to 30% too narrow, by our tests."], "caution": "Some of these results are doubtful; see the notes after them.", "values": {"electron_mass_mₑ": 50, "electron_masses_by_direction_mₑ": {"along b": 31, "at 20° from c": 43, "at 20° from the normal to the bc plane": "over 50"}, "electron_density_of_states_mass_mₑ": 36, "effective_density_of_conduction_states_at_300_K_per_cm3": 5.5e+21, "conduction_bottom_at": "near k = (0.41, 0, −0.54)", "distance_to_the_next_conduction_band_eV": 0.0, "hole_mass_mₑ": 3.5, "hole_masses_by_direction_mₑ": {"at 4° from the normal to the ab plane": 2.0, "at 4° from a": 3.5, "along b": 17}, "hole_density_of_states_mass_mₑ": 4.6, "effective_density_of_valence_states_at_300_K_per_cm3": 2.5e+20, "valence_top_at": "Γ", "distance_to_the_next_valence_band_eV": 0.22}, "structure": {"cell": {"a": 9.414, "b": 7.16, "c": 6.767, "beta": 107.69}, "sites": [["Ce", "4i", 0.2157, 0, 0.1173], ["V", "4i", 0.3496, 0, 0.7178], ["O", "4i", 0.2558, 0, 0.4637], ["O", "4i", 0.4647, 0, 0.2415], ["O", "8j", 0.2005, 0.3157, 0.1515], ["F", "4i", 0.018, 0, 0.8266]], "relaxed_in": "r²SCAN", "starting_structure": "a calculated one from the Alexandria database"}, "ground_state": {"method": "r²SCAN", "program": "dft", "energy_above_hull_meV_per_atom": 0, "magnetic_order": "none"}, "notes_on_the_results": {"notes": ["The conduction band comes within 0.02 eV of its bottom at Γ too.", "Electrons, whose edge lies at a point near k = (0.41, 0, −0.54): 30.7 mₑ along b, 42.8 at 20° from c and 240 at 20° from the normal to the bc plane, with a harmonic mean of 49.9. Their band comes within 0.02 eV of that edge at Γ, where the gap counts as direct. Their density-of-states mass, with all bands and valleys, is 36.1 mₑ. At the edge's own wavevector, the next band lies 0.02 eV higher. Among the states within 0.1 eV of the edge, that vertical distance falls to zero.", "HSE06 puts the conduction bottom near k = (0.48, 0, −0.54), so the electrons' masses may differ from these.", "The gap of these bands, 1.68 eV, is well under HSE06's with spin–orbit coupling, 2.87, so their edges may be other states than the real ones, or have other shapes.", "The conduction band may be cerium's 4f, which r²SCAN misplaces."], "on_the_method": {"known_error": "We have no test on bands as narrow as its electrons' and holes', whose masses depend strongly on the functional, and whose real carriers often hop as small polarons."}}, "run_times": {"this_property": ["r²SCAN single point with band energies, 4 runs (14 atoms, 48 k-points): from 8 s (bands at 72 k-points) to 20 s (bands at 320 k-points) on 16 vCPUs (Intel Xeon), summing to 67 s.", "r²SCAN single point with band energies, 2 runs (14 atoms, 48 k-points): 11 s (bands at 1 k-point) and 17 s (bands at 42 k-points) on 4 vCPUs (Intel Xeon).", "BoltzTraP2, band interpolation and Boltzmann transport (14 atoms, 17 bands, 375 irreducible k-points): 12 s on 4 vCPUs (AMD EPYC).", "Together these used 21 vCPU-minutes."]}}